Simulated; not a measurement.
{"formula": "Cs2SrCeO4", "space_group": "P2/m", "property": "effective masses", "method": {"name": "r²SCAN without spin–orbit coupling or phonons, as the bare bands' conductivity masses, averaged over each edge's carriers at 300 K", "program": "The DFT code and BoltzTraP2 26.3.1"}, "notes": ["A carrier's mass is the harmonic mean over directions.", "The distance to the next band is the least at one k-point, among the states within 0.1 eV of the edge.", "A density-of-states mass gives the effective density of states at 300 K, and can lie under the conductivity mass where a band isn't parabolic.", "Values are capped at 50 mₑ. A heavier mass is only rough, and the interpolation's noise can make it far too light.", "Coordinates of k are in the reciprocal axes of the conventional cell.", "The remaining notes are on the crystal's structure and ground state.", "The gap in r²SCAN is typically 20 to 30% too narrow, by our tests."], "caution": "Some of these results are doubtful; see the notes after them.", "structure": {"cell": {"a": 6.39, "b": 3.703, "c": 7.182, "beta": 107.66}, "sites": [["Cs", "1a", 0, 0, 0], ["Cs", "1e", 0.5, 0.5, 0], ["Sr", "1f", 0, 0.5, 0.5], ["Ce", "1g", 0.5, 0, 0.5], ["O", "2m", 0.2623, 0, 0.6663], ["O", "2n", 0.2976, 0.5, 0.3282]], "relaxed_in": "r²SCAN", "starting_structure": "a calculated one from the Alexandria database"}, "values": {"electron_mass_mₑ": 33, "electron_masses_by_direction_mₑ": {"along b": 14, "at 3° from the normal to the ab plane": "over 50", "at 3° from a": "over 50"}, "electron_density_of_states_mass_mₑ": 18, "effective_density_of_conduction_states_at_300_K_per_cm3": 1.9e+21, "conduction_bottom_at": "zone-boundary point k = (0, 0, 0.5)", "distance_to_the_next_conduction_band_eV": 0.03, "hole_mass_mₑ": 1.9, "hole_masses_by_direction_mₑ": {"along [10−1]": 0.7, "at 7° from [101]": 8.8, "along b": 16}, "hole_density_of_states_mass_mₑ": 4.7, "effective_density_of_valence_states_at_300_K_per_cm3": 2.6e+20, "valence_top_at": "Γ", "distance_to_the_next_valence_band_eV": 0.21}, "ground_state": {"method": "r²SCAN", "program": "dft", "energy_above_hull_meV_per_atom": 0, "magnetic_order": "none"}, "notes_on_the_results": {"notes": ["Electrons, whose edge lies at the zone-boundary point k = (0, 0, 0.5): 14.2 mₑ along b, 58 at 3° from the normal to the ab plane and 290 at 3° from a, with a harmonic mean of 32.9. Their density-of-states mass, with all bands and valleys, is 17.9 mₑ. At the edge's own wavevector, the next band lies 0.18 eV higher. Among the states within 0.1 eV of the edge, that vertical distance falls to about 0.03 eV.", "HSE06 puts the conduction bottom at zone-boundary point k = (0.5, 0.5, 0), so the electrons' masses may differ from these.", "The conduction band may be cerium's 4f, which r²SCAN misplaces."], "on_the_method": {"known_error": "We have no test on bands as narrow as its electrons', whose masses depend strongly on the functional, and whose real carriers often hop as small polarons."}}, "run_times": {"this_property": ["r²SCAN single point with band energies (8 atoms, 54 k-points, bands at 95 k-points): 10 s on 4 vCPUs (AMD EPYC).", "r²SCAN single point with band energies, 4 runs (8 atoms, 54 k-points): from 8 s (bands at 298 k-points) to 13 s (bands at 320 k-points) on 16 vCPUs (Intel Xeon), summing to 39 s.", "BoltzTraP2, band interpolation and Boltzmann transport (8 atoms, 8 bands, 611 irreducible k-points): 10 s on 4 vCPUs (Intel Xeon).", "Together these used 12 vCPU-minutes."]}}